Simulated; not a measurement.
{"formula": "K2PaBr6", "space_group": "P2_1/c", "property": "effective masses", "method": {"name": "r²SCAN+rVV10 without spin–orbit coupling or phonons, as the bare bands' conductivity masses, averaged over each edge's carriers at 300 K", "program": "The DFT code and BoltzTraP2 26.3.1"}, "notes": ["A carrier's mass is the harmonic mean over directions.", "The distance to the next band is the least at one k-point, among the states within 0.1 eV of the edge.", "A density-of-states mass is that of one band with both spins which would hold as many carriers.", "The moments are held in their order, which a real crystal may have lost at 300 K. Another order, even of nearly the same energy, can halve or double a heavy mass.", "Values are capped at 50 mₑ. A heavier mass is only rough, and the interpolation's noise can make it far too light.", "In reality an actinide's 5f bands are much changed by spin–orbit coupling and by correlation, which are left out, so the figures for any edge that is made of them are only a rough guide.", "Coordinates of k are in the reciprocal axes of the conventional cell.", "The remaining notes are on the crystal's structure and ground state.", "Few compounds of Pa have been made, so a missing competing phase is likelier than usual.", "A partly filled 5f shell has several states in r²SCAN, and a calculation can end in one that is up to 0.1 eV per atom above the lowest, with another gap and another ranking of the magnetic orders.", "r²SCAN puts the filled 5f levels of protactinium too high and the empty ones too low, so the real gap may be much wider than r²SCAN's, as it was by 1.5 to 2 eV in our tests of three dioxides.", "With spin–orbit coupling a gap in r²SCAN+rVV10 is usually too narrow, so it needn't be nearer the real one than the gap without.", "r²SCAN+rVV10 can choose the wrong magnetic order, or give one to a crystal that really has none."], "caution": "Some of these results are doubtful; see the notes after them.", "values": {"electron_mass_mₑ": 25, "electron_masses_by_direction_mₑ": {"along b": 17, "at 17° from the normal to the ab plane": 24, "at 17° from a": "over 50"}, "electron_density_of_states_mass_mₑ": 11, "effective_density_of_conduction_states_at_300_K_per_cm3": 9.6e+20, "conduction_bottom_at": "zone-boundary point k = (0, 0.5, 0.5)", "distance_to_the_next_conduction_band_of_its_spin_eV": 0.0, "distance_to_the_conduction_bottom_of_the_other_spin_eV": 0.44, "hole_mass_mₑ": "over 50", "hole_masses_by_direction_mₑ": {"at 4° from [10−1]": "over 50", "at 24° from the normal to the bc plane": "over 50", "along b": "over 50"}, "hole_density_of_states_mass_mₑ": 22, "effective_density_of_valence_states_at_300_K_per_cm3": 2.6e+21, "valence_top_at": "Γ", "distance_to_the_next_valence_band_of_its_spin_eV": 0.0, "distance_to_the_valence_top_of_the_other_spin_eV": 2.47}, "structure": {"cell": {"a": 7.365, "b": 8.133, "c": 12.635, "beta": 123.91}, "sites": [["K", "4e", 0.2806, 0.09, 0.7488], ["Pa", "2a", 0, 0, 0], ["Br", "4e", 0.1568, 0.0224, 0.258], ["Br", "4e", 0.2267, 0.7028, 0.0479], ["Br", "4e", 0.3646, 0.1814, 0.05]], "relaxed_in": "r²SCAN+rVV10", "starting_structure": "a calculated one from the Alexandria database"}, "ground_state": {"method": "r²SCAN+rVV10", "program": "dft", "energy_above_hull_meV_per_atom": 0, "magnetic_order": "ferromagnetic", "kind_of_order_is_decided_in_this_method": false}, "notes_on_the_results": {"notes": ["Electrons, whose edge lies at the zone-boundary point k = (0, 0.5, 0.5): 17.1 mₑ along b, 23.7 at 17° from the normal to the ab plane and 53 at 17° from a, with a harmonic mean of 25.1. Their density-of-states mass, that of one band with both spins which would hold as many carriers as all their valleys do, is 11.4 mₑ. Two bands of one spin meet at the edge, to within 5 meV. The other spin's edge lies about 0.44 eV higher.", "The valence band comes within 0.02 eV of its top at the zone-boundary point k = (0, 0.5, 0.5) too.", "Holes, whose edge lies at Γ: 2500 mₑ at 4° from [10−1], 4600 at 24° from the normal to the bc plane and 5400 along b, with a harmonic mean of 3700. Their band comes within 0.02 eV of that edge at the zone-boundary point k = (0, 0.5, 0.5), where the gap counts as direct. Their density-of-states mass, that of one band with both spins which would hold as many carriers as all their valleys do, is 22.3 mₑ. At the edge's own wavevector, the next band of its spin lies 0.01 eV lower. Among the states within 0.1 eV of the edge, that vertical distance falls to zero. The other spin's edge lies about 2.47 eV lower.", "The gap of these bands, 1.26 eV, is well under HSE06's, 3.35, so their edges may be other states than the real ones, or have other shapes.", "The interpolation failed our checks on a uniform k-mesh of 96 points, so these masses are from one of 240, with any finer points near the band edges.", "The remaining notes are on the crystal's structure and ground state.", "The ground state's moments on protactinium are the spins alone, without the orbital moments that spin–orbit coupling brings. The real moments on protactinium, and their order, may be quite different, or they may vanish.", "The magnetic order is undecided, since the lowest states are too close to rank with confidence. The spins lie 7.4 Å or more apart and hardly couple, so they would be paramagnetic at all but the lowest temperatures."], "on_the_method": {"known_error": "We have no test on magnets or on bands as narrow as its electrons' and holes', whose masses depend strongly on the functional, and whose real carriers often hop as small polarons."}}, "run_times": {"this_property": ["r²SCAN+rVV10 single point with band energies, 10 runs (18 atoms, 72 k-points, spin-polarised): from 17 s (bands at 33 k-points) to 1.8 min (bands at 320 k-points) on 16 vCPUs, summing to 10 min.", "BoltzTraP2, band interpolation and Boltzmann transport, 2 runs (18 atoms, 20 bands): 4 s (163 irreducible k-points) and 8 s (541 irreducible k-points) on 4 vCPUs (AMD EPYC).", "Together these used 2.7 vCPU-hours."]}}